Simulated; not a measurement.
{"formula": "PbMn(SO4)2", "space_group": "P4_32_12", "property": "altermagnetism and spin splitting", "method": {"name": "r²SCAN+U (U = 1.7 eV on Mn)", "program": "dft", "known_error": "Its classing of a given order agreed with a second analysis for all 137 antiferromagnets in our tests, so it is as sure as the calculated order and structure."}, "notes": ["In the calculated order, spins are opposed in half of the Mn–Mn pairs at 4.97 Å and in all at 6.77 Å. The real crystal's pattern can be another.", "The values leave out spin–orbit coupling.", "The remaining notes are on the crystal's structure and ground state.", "In our tests on oxides of divalent Mn or Ni, the gap in r²SCAN with a U was mostly too narrow, by up to 1.8 eV.", "With spin–orbit coupling a gap in r²SCAN+U is usually too narrow, so it needn't be nearer the real one than the gap without.", "r²SCAN+U can choose the wrong magnetic order, or give one to a crystal that really has none."], "caution": "The crystal's structure or ground state is in some doubt; see the notes after the results.", "values": {"is_altermagnet": false, "largest_spin_moment_within_a_sphere_μB": 4.3, "best_other_order_less_best_altermagnet_meV_per_magnetic_atom": -2.1}, "structure": {"cell": {"a": 6.774, "c": 13.818}, "sites": [["Pb", "4a", 0.2492, 0.2492, 0], ["Mn", "4a", 0.6659, 0.6659, 0], ["S", "8b", 0.1744, 0.7543, 0.0073], ["O", "8b", 0.0099, 0.3599, 0.4953], ["O", "8b", 0.1107, 0.1597, 0.2644], ["O", "8b", 0.115, 0.7905, 0.5767], ["O", "8b", 0.1212, 0.8295, 0.4049]], "relaxed_in": "r²SCAN+U (U = 1.7 eV on Mn)", "starting_structure": "a measured one from the Crystallography Open Database"}, "ground_state": {"method": "r²SCAN+U", "program": "dft", "energy_above_hull_meV_per_atom": 0, "magnetic_order": "antiferromagnetic"}, "notes_on_the_results": {"notes": ["It isn't an altermagnet, since a translation takes one spin's atoms to the other's, which makes the two spins' bands the same at every k-point. Of the orders that were searched, the best altermagnet lies 2.1 meV per Mn higher. That compares the best order of each sort on the structure and k-points of the search's rougher runs, and so leaves out what each gains by relaxing.", "The remaining notes are on the crystal's structure and ground state.", "The ground state's band edges weren't searched for again with spin–orbit coupling, so its gap with that may be too wide."]}}